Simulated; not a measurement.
{"formula": "Mg2WMoO6", "space_group": "P2_1/c", "property": "magnetic ground state among collinear orders", "method": {"name": "r²SCAN+U (U = 3 eV on W and 2.7 eV on Mo)", "program": "dft", "known_error": "On oxides and halides with a U in our tests, it told rightly whether a magnet has a net moment or is an antiferromagnet in 158 of 184, missed measured ordered moments by 0.3 μB on average, and gave an order to 10 of 11 that really have none. Its competing phases and elements may have used any of our builds. Put on one zero, their energies agreed within 0.13 meV per atom in nine of ten, but about one magnetic run in fifty ended in another state."}, "notes": ["The moments are spins alone, and a site's is that within a sphere whose radius is about 0.4 of its atom's shortest bond. That holds only a third to three quarters of a 4d or 5d ion's spin.", "A label such as O1 counts that element's sites, in the structure's order.", "The values with spin–orbit coupling rest on a further run, with no atom moved and the spins started along c. All the others leave it out.", "The gap in r²SCAN+U may be too narrow, but a U on Mo or W can also open a gap in a crystal that is really a metal.", "The magnetic orders were compared without spin–orbit coupling, which is strong on W, and can change which is lowest."], "caution": "Some of these results are doubtful; see the notes after them.", "structure": {"cell": {"a": 5.242, "b": 5.377, "c": 9.264, "beta": 124.12}, "sites": [["Mg", "4e", 0.2685, 0.0354, 0.7583], ["W", "2a", 0, 0, 0], ["Mo", "2d", 0.5, 0, 0.5], ["O", "4e", 0.081, 0.1844, 0.4189], ["O", "4e", 0.2612, 0.6618, 0.4444], ["O", "4e", 0.3674, 0.098, 0.2407]], "relaxed_in": "r²SCAN+U (U = 3 eV on W and 2.7 eV on Mo)", "starting_structure": "a calculated one from the Alexandria database"}, "values": {"magnetic_order": "ferromagnetic", "kind_of_order_is_decided_in_this_method": true, "net_moment_μB_per_formula_unit": 4.0, "magnetisation_T": 0.43, "site_moments_μB": {"W": 0.5, "Mo": 1.73, "O1": 0.03, "O3": 0.04}, "with_spin_orbit": {"sizes_of_spin_moments_μB": {"W": 0.48, "Mo": 1.73}, "net_spin_moment_μB_per_formula_unit": 3.97}, "without_it_on_the_same_k_points": {"sizes_of_spin_moments_μB": {"W": 0.5, "Mo": 1.73}, "net_spin_moment_μB_per_formula_unit": 4.0}, "list_of_orders": [{"order": "parallel spins", "energy_meV_per_magnetic_atom": 0}, {"order": "spins opposed in none of the Mo–W pairs at 3.75 Å, half at 3.83 Å and none of the W–W pairs at 5.24 Å", "energy_meV_per_magnetic_atom": 3.2}, {"order": "spins opposed in none of the Mo–W pairs at 3.75 Å, all at 3.83 Å and none of the W–W pairs at 5.24 Å", "energy_meV_per_magnetic_atom": 6.1}, {"order": "spins opposed in all of the Mo–W pairs at 3.75 Å, none at 3.83 Å and none of the W–W pairs at 5.24 Å", "energy_meV_per_magnetic_atom": 28}, {"order": "Mo opposed to W (spins opposed in all of the Mo–W pairs at 3.75 Å, all at 3.83 Å and none of the W–W pairs at 5.24 Å) (0.4 μB on W)", "energy_meV_per_magnetic_atom": 33}]}, "ground_state": {"method": "r²SCAN+U", "program": "dft", "energy_above_hull_meV_per_atom": 83}, "notes_on_the_results": {"notes": ["By their coarse meshes of k-points, the list's energies can be several meV off.", "Another structure of this formula, one from the Materials Project in space group P1, lies 24 meV per atom below the crystal.", "The lowest calculated mixture of competing phases rests on the fitted energy of W, with which that metal's compounds are usually off by 0.1 eV for each of its atoms, and seldom by over 0.3. Alloys and other metal-rich compounds of W are left out in r²SCAN+U, and one of them might lower the mixture.", "This is the lowest state found from 17 collinear starts. The list's distances and energies, per W or Mo atom, are from rougher runs with fewer k-points, on the structure relaxed from parallel spins. With the two compared states relaxed and with the full k-points, the best other state of short period (spins opposed in none of the Mo–W pairs at 3.75 Å, all at 3.83 Å and none of W–W at 5.24 Å) lies 5.2 meV per W or Mo atom higher. An order that turns over less often, as with two layers up and two down, or unevenly, as with one spin in four, lies closer to parallel spins, at +2.8 meV per W or Mo atom with the full k-points, but isn't counted as the best other state. The list leaves out further states, from +8.0 up.", "The electrons with a U may settle in several states, and this is the lowest that a search found in this cell."]}}